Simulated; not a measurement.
{"kind": "the pinning of a ferroelectric domain wall by a point defect", "material": "PbTiO₃", "phase": "the tetragonal perovskite (P4mm), whose non-polar parent is cubic", "condition": "on its own relaxed lattice", "wall": "head-to-tail 90° wall on (101)", "defect": "N in place of O, with a charge of −1", "site": "at (0.5, 0, 0.5) of the non-polar parent's cell", "method": "Plane-wave PAW DFT at 0 K, with no applied field and no zero-point energy, in our DFT code, whose builds are named with the runs below. The main method is r²SCAN+rVV10, on whose forces the structures were relaxed. The periodic cell has 260 sites and two walls, and is 37 Å long. Its vectors are held at the clean cell's for each place. The defect repeats every 9.6 Å along the wall, one to 89 Å², and every energy is for that area. A uniform background balances its charge, with no correction. Its images make a charged sheet, whose field can attract a wall that is more polarisable than a domain. One wall was put at 7 places, 1.4 Å apart. At each, the defect began on its own site, wherever the switching had carried that, and its diffusion wasn't searched. Deep in a domain the defect lies 10.0 Å or more from either wall. Each time DFT relaxed it, the learned potential PET-MAD then relaxed 11 shaken copies, and DFT tried the lowest other forms that it found, and those from the wall's other places, if any. These walls slide easily, so each was held in place by one weighted sum of the polar shifts about it, with steps that PET-MAD proposed, and the barriers are read from those seven energies, which makes them lower bounds. At the lowest place the wall was then let go. The values in r²SCAN, PBEsol, LDA and HSE06 are single points on the main method's structures, which tend to agree better than separate relaxations would. In one test such points' barriers in the LDA and HSE06 changed by 15 mJ/m² with the cell's length, which is more than this wall's whole barrier, so those aren't given. Our DFT code's energies are on a shifted 2×2×1 k-mesh, at a cutoff of 540 eV (510 in HSE06). Its search for lower electronic states was on for each of those points, which were closed shells, without spin.", "numerical_checks": "For 55 cases in AlN, GaN and ZnO, a cell of 1.5 or 2 times the area, with longer columns, changed 54 bindings by 0.012 eV on average (7% of their mean size, and 0.15 eV at most, though some under 0.04 eV rose by half or more), and one by 0.22 eV, or 46% (GaN's N vacancy with a charge of +3, which took another form in the wider cell). But the barrier through the defect, less the clean wall's, fell in 46 of the 47 that have one, on average by about 100% of its mean size, and in nine enough to change its sign. For three defects in PbTiO₃, at 2.25 times the area, those two changes were 27% and 87%. For six at HfO₂'s Pbca wall, at twice the area, they were 7% and 104%, and for a charged vacancy the second changed sign. At another of HfO₂'s (010) walls three bindings fell by 8 to 38%, most for a charged vacancy that had held the wall partway through a step. So barriers, and such bindings, hold only for the cell that is named. Other walls of fluorites, and the niobates, hadn't been compared so. In 16 cases VASP's bindings on the same structures differed by 4% on average. Three times as many shaken copies changed none of 15 defects in AlN, HfO₂ and PbTiO₃ by over 1 meV, but shakes can miss a lower form altogether. Only fluorites can have had such starts, and the method says if they did. ", "series": ["The head-to-tail 90° wall on (101), in PbTiO₃, on its own relaxed lattice, with a defect at (0.5, 0, 0.5) of the non-polar parent's cell, in a supercell of 260 sites, changing the defect"], "lab_check": "No measured barrier or binding energy was found, nor any directly measured wall energy, so those are unchecked. The check on walls' widths was missed. In the main method PbTiO₃'s 90° wall has a width 2ξ of 3.5 Å, against 10 to 15 Å imaged at room temperature (65 to 77% less), and its energy of 70 mJ/m² is 40% above an estimate from those images (both as quoted in arXiv:cond-mat/0109257). Its 180° wall on SrTiO₃'s lattice goes from −90% to +90% in 1.4 cells, against 2 to 3 (arXiv:2209.01912). BaTiO₃'s 90° wall couldn't be compared, since its unstrained tetragonal phase is unstable at 0 K. PbTiO₃'s c/a is 1.086 in the main method and 1.167 in plain r²SCAN, against 1.064 at room temperature (2 and 10% more; doi:10.1107/S2052520616005114). Fe paired with an oxygen vacancy pins walls more than Nb does, as the hardening of PZT suggests (PMC5458888).", "doubts": ["Some of these results are doubtful; see the notes after them."], "frame": "The wall lies in the xy plane, with the domain A above it and B below, and a step moves it upwards, so that B grows. From the non-polar parent, A's cations are shifted against its anions towards +x, and B's towards −x, and at a 90° wall both towards +z as well. A row is a line of atoms along x.", "meanings": "The binding energy is how far the lowest of the wall's places lies below the defect deep in the domain that it prefers. It's about zero or negative for a defect that repels the wall. The highest climb is the largest rise from any place to a later one as the wall passes, where steps beyond those calculated are taken to have the clean barrier.", "binding_energy_eV": {"r²SCAN+rVV10": 0.054, "r²SCAN": 0.056, "PBEsol": 0.048, "LDA": 0.054, "HSE06": 0.061}, "energy_deep_in_B_less_that_deep_in_A_eV": {"r²SCAN+rVV10": 0.0, "r²SCAN": 0.0, "PBEsol": 0.0, "LDA": 0.002, "HSE06": 0.002}, "clean_wall's_barrier_eV": {"r²SCAN+rVV10": 0.043, "r²SCAN": 0.047, "PBEsol": 0.047}, "highest_climb_to_pass_the_defect_upwards_and_downwards_eV": {"r²SCAN+rVV10": [0.139, 0.097], "r²SCAN": [0.146, 0.103], "PBEsol": [0.13, 0.095]}, "as_the_wall_passes": {"states": ["defect deep in A", "wall 4.2 Å below the defect", "wall 2.9 Å below the defect", "wall 1.5 Å below the defect", "wall 0.1 Å below the defect", "wall 1.4 Å above the defect", "wall 2.7 Å above the defect", "wall 4.2 Å above the defect", "defect deep in B"], "energies_eV": {"r²SCAN+rVV10": [0.0, -0.054, -0.026, -0.015, 0.069, 0.014, 0.084, 0.043, 0.0], "r²SCAN": [0.0, -0.056, -0.026, -0.015, 0.073, 0.013, 0.09, 0.044, 0.0], "PBEsol": [0.0, -0.048, -0.019, -0.014, 0.065, 0.082, 0.037, 0.0], "LDA": [0.0, -0.054, -0.011, 0.004, 0.041, 0.002], "HSE06": [0.0, -0.061, -0.015, 0.006, 0.045, 0.002]}}, "in_r²SCAN+rVV10": {"clean_wall_energy_mJ_per_m2": 69, "single_domain": {"lattice_Å": {"a": 3.875, "c": 4.21}, "change_of_polarisation_as_the_wall_passes_by_Berry_phases_µC_per_cm2": 142.2}, "deep_in_A": {"N in place of O": {"distances_to_the_nearest_counter_ions_Å": [1.93, 1.93, 2.41, 2.44, 3.22, 3.24], "Bader_charge": -1.5}, "furthest_move_of_a_host_atom": "Pb, by 0.11 Å"}, "deep_in_B": {"N in place of O": {"distances_to_the_nearest_counter_ions_Å": [1.93, 1.93, 2.41, 2.44, 3.22, 3.24], "Bader_charge": -1.5}, "furthest_move_of_a_host_atom": "Pb, by 0.11 Å"}, "at_the_lowest_of_the_wall's_places": {"N in place of O": {"distances_to_the_nearest_counter_ions_Å": [1.93, 1.93, 2.4, 2.45, 3.22, 3.24], "Bader_charge": -1.5}, "furthest_move_of_a_host_atom": "Pb, by 0.11 Å"}}, "from_the_last_filled_level_to_the_first_empty_one_on_the_k-mesh_deep_in_A_deep_in_B_and_at_the_lowest_place_eV": {"r²SCAN+rVV10": [2.11, 2.11, 2.16], "HSE06": [2.98, 2.98, 3.03], "with_the_walls_and_no_defect": {"r²SCAN+rVV10": 2.36, "HSE06": 3.27}}, "structure_in_r²SCAN+rVV10": {"about": "The atoms within 3.9 Å of the defect at the lowest of the wall's places, in Å from it.", "atoms": ["N 0.000 0.000 0.000", "Ti 0.254 1.894 0.263", "Ti 0.255 -1.894 0.263", "Pb 0.043 0.000 -2.403", "Pb -2.426 0.000 0.331", "O 1.314 1.993 -1.448", "O 1.314 -1.993 -1.448", "O -1.326 -1.998 1.438", "O -1.326 1.998 1.438", "O 1.569 1.957 1.463", "O 1.569 -1.957 1.463", "O -1.574 1.974 -1.448", "O -1.574 -1.974 -1.448", "Pb 3.198 0.000 0.358", "Pb 0.612 0.000 3.185", "O -2.609 0.000 2.837"]}, "notes_on_the_results": {"doubts": ["The potential steps by 0.14 V at the wall, and the periodic cell distorts that, which can move this charged defect's energies by about 0.07 eV."]}, "run_times": ["r²SCAN+rVV10 relaxation of the unit cell in our DFT code, with starts or steps proposed by the learned potential PET-MAD, and its Berry phases (5 atoms): 31 s on 8 vCPUs (AMD EPYC).", "r²SCAN+rVV10 relaxations and elastic bands of a clean wall in our DFT code, with starts or steps proposed by the learned potential PET-MAD (65 atoms): 1,743 s on 8 vCPUs (AMD EPYC).", "r²SCAN+rVV10 single points in our DFT code, with a search for lower electronic states (65 atoms): 338 s on 8 vCPUs (AMD EPYC).", "r²SCAN+rVV10 relaxations of the clean wall in the defect's cell, in our DFT code, with starts or steps proposed by the learned potential PET-MAD (260 atoms): 1,475 s on 32 vCPUs (AMD EPYC).", "r²SCAN+rVV10 relaxations of the defect with the wall at one place, in our DFT code, with starts or steps proposed by the learned potential PET-MAD, 10 runs (260 atoms): 233 to 2,521 s each on 16 vCPUs (AMD EPYC, Intel Xeon).", "r²SCAN+rVV10 relaxations in our DFT code, where the defect's forms at the wall's places differed, from each other's: 7 s on 16 vCPUs (AMD EPYC).", "r²SCAN+rVV10 single points in our DFT code, with a search for lower electronic states, 2 runs (260 atoms): 1,454 to 5,073 s each on 16 vCPUs (AMD EPYC, Intel Xeon).", "r²SCAN single points in our DFT code, with a search for lower electronic states, 2 runs (260 atoms): 1,357 to 7,517 s each on 16 vCPUs (AMD EPYC, Intel Xeon).", "PBEsol single points in our DFT code, with a search for lower electronic states, 2 runs (260 atoms): 357 to 1,474 s each on 16 vCPUs (AMD EPYC, Intel Xeon).", "LDA single points in our DFT code, with a search for lower electronic states, 2 runs (260 atoms): 306 to 837 s each on 16 vCPUs (AMD EPYC, Intel Xeon).", "HSE06 single points in our DFT code, with a search for lower electronic states (260 atoms): 188 s on one H200.", "HSE06 single points in our DFT code, with a search for lower electronic states (260 atoms): 380 s on one H100."]}